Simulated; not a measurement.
{"formula": "La4Ga2O9", "space_group": "P2_1/c", "property": "surface energy and band edges", "of": {"face": "(0 1 0)", "termination": "2 Ga, with 2 O at 0.45 Å, half a plane of O at 0.64 Å, 2 O at 1.01 Å and 2 La at 2.08 Å beneath it as cut"}, "method": {"name": "r²SCAN on a slab, with HSE06 for the band edges that are marked so", "program": "dft", "known_error": "In our tests on ten faces, ionisation energies were on average 0.4 eV off in HSE06 and 0.8 in r²SCAN, and up to 1.1 and 1.7 too low (MgO), and seven faces' affinities 0.3 and 0.4 eV off on average, and up to 0.9 and 1.2; the surface energy is untested."}, "notes": ["Those differ slightly, which adds to the error of any difference between the runs, and can by itself fail a check.", "The band edges are the crystal's own, and leave out the face's states in the gap.", "The cut isn't flat, but goes round some atoms.", "The cut breaks 9.1 La–O (2.43 to 2.55 Å) and 4.6 Ga–O (1.83 to 1.84 Å) bonds per nm², for the two new faces together.", "The slab is bare and stoichiometric. A learned potential (PET-OMat) chose its cut and starting positions, from which r²SCAN relaxed it, with its middle held. A reconstruction may have been missed.", "The remaining notes are on the crystal's structure and ground state.", "The gap in r²SCAN is typically 20 to 30% too narrow, by our tests."], "values": {"surface_energy_J_per_m2": 1.28, "ionisation_energy_eV": 6.01, "electron_affinity_eV": 1.67, "ionisation_energy_hse06_eV": 6.63, "electron_affinity_hse06_eV": 1.3, "gap_at_face_eV": 3.33, "filled_surface_states_above_valence_top_eV": 0.35, "empty_surface_states_below_conduction_bottom_eV": 0.66, "tensile_surface_stress_averaged_over_directions_N_per_m": 0.5, "outer_atoms_move_out_from_slab_middle_A": {"Ga": -0.45}}, "structure": {"cell": {"a": 7.985, "b": 11.212, "c": 11.615, "beta": 109.49}, "sites": [["La", "4e", 0.0222, 0.0982, 0.2867], ["La", "4e", 0.1665, 0.6233, 0.5734], ["La", "4e", 0.336, 0.1242, 0.915], ["La", "4e", 0.4745, 0.5847, 0.1915], ["Ga", "4e", 0.1537, 0.1894, 0.6185], ["Ga", "4e", 0.2787, 0.6922, 0.8704], ["O", "4e", 0.0707, 0.0094, 0.8992], ["O", "4e", 0.0659, 0.7479, 0.883], ["O", "4e", 0.1369, 0.2281, 0.4626], ["O", "4e", 0.2039, 0.037, 0.6776], ["O", "4e", 0.2675, 0.7194, 0.2333], ["O", "4e", 0.2769, 0.5365, 0.8237], ["O", "4e", 0.285, 0.2182, 0.2487], ["O", "4e", 0.4246, 0.0017, 0.105], ["O", "4e", 0.4234, 0.7329, 0.0222]], "relaxed_in": "r²SCAN", "starting_structure": "a measured one from the Crystallography Open Database", "slab": {"atoms": 120, "thickness_A": 22.4, "surface_cell": {"a": 7.99, "b": 11.62, "gamma": 70.5}}}, "ground_state": {"method": "r²SCAN", "program": "dft", "energy_above_hull_meV_per_atom": 0, "magnetic_order": "none"}, "run_times": {"this_property": ["The learned potential PET-OMat, first guess at the structure, which DFT may not use (60 atoms): 15 s on 4 vCPUs (AMD EPYC).", "The learned potential PET-OMat, screening and relaxations of candidate slabs, 5 runs: from 13 s (at most 128 atoms) to 20 min (at most 200 atoms, 5 faces) on 16 vCPUs (AMD EPYC), summing to 51 min.", "r²SCAN relaxation in a fixed cell, 8 runs (cell with vacuum): from 65 s (60 atoms, 6 k-points, 7 steps) to 9.3 min (300 atoms, 2 k-points, 6 steps) on 16 vCPUs (AMD EPYC), summing to 25 min.", "r²SCAN single point, 15 runs: from 14 s (60 atoms, 18 k-points) to 5.3 min (300 atoms, 2 k-points, cell with vacuum) on 16 vCPUs (AMD EPYC), summing to 23 min.", "r²SCAN single point with band energies, 6 runs: from 11 s (60 atoms, 6 k-points, bands at 1 k-point) to 12 min (300 atoms, 2 k-points, bands at 10 k-points, cell with vacuum) on 16 vCPUs (AMD EPYC), summing to 32 min.", "HSE06 single point (60 atoms, 6 k-points): 38 s on 32 vCPUs (AMD EPYC).", "HSE06 single point, out of memory (180 atoms, 2 k-points, cell with vacuum): 96 s on 16 vCPUs (AMD EPYC).", "HSE06 single point, 2 runs (120 atoms, 2 k-points, cell with vacuum): 82 min to 2.9 h each on 32 vCPUs.", "HSE06 single point (60 atoms, 4 k-points, cell with vacuum): 68 min on 16 vCPUs (AMD EPYC).", "Together these used 189 vCPU-hours.", "These runs were for 4 cuts of its faces together."]}}